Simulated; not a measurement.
{"formula": "CaP2O6", "space_group": "P2_1/c", "property": "refractive index and optical absorption", "method": {"name": "r²SCAN by independent particles, moved to HSE06's gap, without excitons, local fields, phonons or spin–orbit coupling", "program": "dft", "known_error": "In our tests on 54 crystals with direct gaps over 1.2 eV, it missed the refractive index measured below the gap by 3% on average, while Abbe numbers were about a quarter too high, and absorption near the edge was often only half the measured."}, "notes": ["The onsets share the error of HSE06's gap. In our tests on 19 crystals other than halides to which it gave over 6 eV, HSE06 missed the measured gap, mostly an edge of absorption, by 0.65 eV on average, and was usually too narrow.", "The remaining notes are on the crystal's structure and ground state.", "The gap in r²SCAN is typically 20 to 30% too narrow, by our tests."], "structure": {"cell": {"a": 7.002, "b": 7.732, "c": 16.988, "beta": 90.39}, "sites": [["Ca", "4e", 0.0174, 0.1348, 0.3282], ["Ca", "4e", 0.4759, 0.6132, 0.1035], ["P", "4e", 0.1403, 0.1996, 0.537], ["P", "4e", 0.2187, 0.0085, 0.145], ["P", "4e", 0.2673, 0.7138, 0.9115], ["P", "4e", 0.3717, 0.5004, 0.3051], ["O", "4e", 0.0579, 0.0658, 0.1952], ["O", "4e", 0.0819, 0.7417, 0.9626], ["O", "4e", 0.1797, 0.0548, 0.5931], ["O", "4e", 0.1948, 0.1782, 0.4531], ["O", "4e", 0.2231, 0.676, 0.6187], ["O", "4e", 0.2334, 0.1234, 0.0669], ["O", "4e", 0.24, 0.5928, 0.8436], ["O", "4e", 0.2977, 0.5926, 0.3835], ["O", "4e", 0.2994, 0.5802, 0.2312], ["O", "4e", 0.3427, 0.1886, 0.8182], ["O", "4e", 0.4084, 0.0543, 0.1916], ["O", "4e", 0.4254, 0.661, 0.9662]], "relaxed_in": "r²SCAN", "starting_structure": "a measured one from the Crystallography Open Database"}, "values": {"refractive_index_at_long_wavelengths": 1.6, "electronic_permittivity": 2.54, "refractive_index_at_589_nm": 1.61, "birefringence_at_long_wavelengths": 0.008, "birefringence_at_589_nm": 0.008, "abbe_number": 82, "onset_of_direct_absorption_at_1_per_μm_eV": 8.14, "onset_above_band_gap_eV": 0.57, "onset_of_direct_absorption_at_10_per_μm_eV": 9.24, "direct_absorption_at_589_nm_per_μm": 0, "efficiency_of_an_ideal_solar_cell_0.5_μm_thick_by_direct_absorption_percent": 0.0}, "measured": ["Measured: refractive index 1.596 (β, at 589 nm, greatest principal value).", "Measured: refractive index 1.587 (β, at 589 nm, middle principal value)."], "ground_state": {"method": "r²SCAN", "program": "dft", "energy_above_hull_meV_per_atom": 0, "magnetic_order": "none"}, "notes_on_the_results": {"notes": ["Every transition is moved up by 1.19 eV, which makes the least direct gap 7.59 eV, as in HSE06. The band gap in HSE06 is 7.56 eV, and without phonons nothing is absorbed between the two.", "The transition across r²SCAN's least direct gap, at Γ, is forbidden or nearly so: its Kane energy 2|p|²/m is under 0.01 eV. The first transition at that point whose mean Kane energy is 1 eV or more lies 1.08 eV higher.", "Direct absorption that is under 1 per μm, but can still matter in a thick piece, begins at the least direct gap of 7.59 eV.", "Some polarisation reaches 1 per μm at 8.06 eV, and at 8.52 eV all of them do, a spread of 0.46 eV. The first polarisation lies at 14° from c and the last at 25° from a, 79° apart.", "Up to 15 eV, the mean ε₂, smoothed, has a peak of 3.6 at 11.8 eV."]}, "run_times": {"this_property": ["HSE06 single point with band energies (72 atoms, 9 k-points, bands at 8 k-points): 1.7 min on 32 vCPUs (AMD EPYC).", "r²SCAN single point with independent-particle optics, 2 runs (72 atoms, 24 k-points): 72 s (1 k-point for the optics, 180 empty bands) and 25 min (255 empty bands) on 16 vCPUs (AMD EPYC).", "Together these used 7.9 vCPU-hours."]}}